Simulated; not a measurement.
{"formula": "Mo5B2As", "space_group": "I4/mcm", "property": "relaxed structure and formation energy", "method": {"name": "r²SCAN", "program": "dft", "known_error": "On alloys and other crystals with few anions or none in our tests, it missed measured formation enthalpies by 0.05 eV per atom and volumes by 1.5% on average. Its competing phases and elements may have used any of our builds. Put on one zero, their energies agreed within 0.13 meV per atom in nine of ten, but about one magnetic run in fifty ended in another state."}, "notes": ["A learned potential took the relaxation's first steps, and DFT finished it. No distortion of lower symmetry was looked for, except any that an order of spins or orbitals brings, so the crystal may be unstable against one.", "The hull is built from a list of measured and predicted phases of these elements, in the same method. Most of those were relaxed by a learned potential and then loosely by DFT, which in a few left the potential's cell as it was.", "In our tests the cohesive energies of 22 transition metals missed by 0.4 eV per atom on average, and a compound carries its elements' errors in proportion.", "The states at the Fermi level are averaged over about 0.1 eV.", "A label such as Mo1 counts that element's sites, in the structure's order.", "Our list of phases has no other structure of this formula, so none was compared."], "values": {"formation_energy_eV_per_atom": -0.298, "energy_above_hull_meV_per_atom": 53, "cohesive_energy_eV_per_atom": 5.72, "band_gap_eV": 0.0, "states_at_fermi_level_per_eV_per_atom": 0.63, "unenhanced_sommerfeld_coefficient_mJ_per_K2_per_mol_of_atoms": 1.5, "density_g_per_cm3": 9.33, "volume_Å3_per_atom": 12.82, "magnetic_order": "none", "dimensions_of_bonding": 3, "is_polar": false, "nearest_neighbours_Å": {"B–B": 2.1, "Mo–B": 2.31, "Mo–As": 2.6}, "neighbours": {"Mo1": "4 B at 2.40 Å, 8 Mo at 2.74 Å and 2 As at 2.80 Å [MoB₄As₂ octahedron]", "Mo2": "3 B (2 at 2.31 and 1 at 2.40 Å), 2 As at 2.60 Å and 11 Mo at 2.74 to 3.21 Å", "B": "1 B at 2.10 Å and 8 Mo (4 at 2.31 and 4 at 2.40 Å)", "As": "10 Mo (8 at 2.60 and 2 at 2.80 Å)"}, "lowest_mixture_of_other_formulas": [{"formula": "MoB", "space_group": "I4_1/amd", "share_of_atoms": 0.5, "formation_energy_eV_per_atom": -0.525, "structure_is_from": "the Materials Project"}, {"formula": "Mo5As4", "space_group": "I4/m", "share_of_atoms": 0.281, "formation_energy_eV_per_atom": -0.315, "structure_is_from": "the Materials Project"}, {"formula": "Mo", "share_of_atoms": 0.219}], "energy_above_that_mixture_meV_per_atom": 53}, "structure": {"cell": {"a": 6.057, "c": 11.187}, "sites": [["Mo", "4c", 0, 0, 0], ["Mo", "16l", 0.1615, 0.6615, 0.1366], ["B", "8h", 0.3775, 0.8775, 0], ["As", "4a", 0, 0, 0.25]], "relaxed_in": "r²SCAN", "before_relaxation": {"source": "a calculated one from the Alexandria database", "space_group": "I4/mcm", "cell": {"a": 6.106, "c": 11.204}, "sites": [["Mo", "4c", 0, 0, 0], ["Mo", "16l", 0.1593, 0.6593, 0.1371], ["B", "8h", 0.374, 0.874, 0], ["As", "4a", 0, 0, 0.25]]}}, "notes_on_the_results": {"notes": ["The formation energy is relative to bcc Mo, α-rhombohedral B and black As (not its usual form).", "No lower state came from starting with parallel or opposed spins."]}, "run_times": {"relaxation_and_ground_state": ["The learned potential PET-MAD, first guess at the structure, which DFT may not use (16 atoms): 16 s on 4 vCPUs (AMD EPYC).", "r²SCAN single point, 9 runs (16 atoms): from 10 s (144 k-points, light settings) to 25 s (144 k-points, spin-polarised, light settings) on 4 vCPUs (AMD EPYC), summing to 2.5 min.", "r²SCAN single point, 2 runs (spin-polarised, light settings): 10 s (32 atoms, 72 k-points) and 13 s (16 atoms, 144 k-points) on 16 vCPUs (AMD EPYC).", "r²SCAN relaxation (16 atoms, 200 k-points, 5 steps): 12 s on 16 vCPUs (AMD EPYC).", "r²SCAN single point with band energies (16 atoms, 245 k-points, bands at 112 k-points): 12 s on 16 vCPUs (AMD EPYC).", "Together these used 24 vCPU-minutes."]}}